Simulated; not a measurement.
{"formula": "BeSiP2", "space_group": "I-42d", "property": "point defect", "of": {"defect": "interstitial Si"}, "method": {"name": "r²SCAN supercell at one k-point, searched from several starting structures in PBEsol, corrected for its size, and set against HSE06's band edges", "program": "VASP 6.6.1, with our DFT code for the band edges and the permittivity, and pydefect 0.10.1 for the correction"}, "notes": ["Charges from +4 to −2 were calculated, in a supercell of 48 atoms whose images lie 9.6 Å apart. There, at one mean-value k-point, away from Γ, VASP relaxed 28 defect structures with PBEsol, and then, with r²SCAN, the best at each charge that the defect held. A relaxation stops, often at its first step in the second functional, once it is predicted to gain under 4 meV more in the first or 8 meV in the second, and that gain is counted. One that runs out of steps may have up to 50 meV left. The size correction (after Kumagai and Oba) uses a static permittivity of 9.7 to 10.1 by axis.", "The remaining notes are on the crystal's structure and ground state.", "The gap in r²SCAN is typically 20 to 30% too narrow, by our tests."], "caution": "Some of these results are doubtful; see the notes after them.", "values": {"host_band_gap_eV": 1.87, "stable_charges": [3, 2, 0, -2], "further_charges_may_be_stable": true, "transition_levels": [{"charges": "+3/+2", "above_valence_band_eV": 0.28, "below_conduction_band_eV": 1.59}, {"charges": "+2/0", "above_valence_band_eV": 1.26, "below_conduction_band_eV": 0.61}, {"charges": "0/-2", "above_valence_band_eV": 1.76, "below_conduction_band_eV": 0.11}], "formation_energy_with_fermi_level_at_valence_band_top_eV": {"+3": 2.16, "+2": 2.45, "+1": 3.95, "0": 4.98, "-1": 6.82, "-2": 8.49}, "formation_energy_with_fermi_level_in_mid_gap_eV": 4.32, "growth_for_these_energies": {"favours_the_defect": "most", "chemical_potentials_from_elements_at_0_K_eV": {"Si": 0.0}, "in_equilibrium_with": ["elemental Si"]}, "opposite_growth": {"chemical_potentials_from_elements_at_0_K_eV": {"Si": -0.61}, "in_equilibrium_with": ["solid BeP₂ from the Materials Project"], "adds_to_formation_energy_eV": 0.61}, "unpaired_electrons": {"+3": 1, "+2": 0, "0": 0, "-2": 0}, "capture_of_a_carrier": {"charge_before": 0, "captures": "hole", "zero_phonon_line_eV": 1.03, "relaxation_energy_eV": 0.66, "mean_phonon_energy_meV": null, "huang_rhys_factor": null, "classical_barrier_to_nonradiative_capture_eV": null, "emission_peak_if_radiative_eV": null, "emission_width_at_300_K_eV": null}}, "structure": {"cell": {"a": 5.117, "c": 10.201}, "sites": [["Be", "4a", 0, 0, 0], ["Si", "4b", 0, 0, 0.5], ["P", "8d", 0.2367, 0.25, 0.125]], "relaxed_in": "r²SCAN", "starting_structure": "a calculated one from the Alexandria database"}, "ground_state": {"method": "r²SCAN", "program": "our DFT code", "energy_above_hull_meV_per_atom": 0, "magnetic_order": "none"}, "notes_on_the_results": {"notes": ["Aligned by the mean electrostatic potential, HSE06's valence-band top lies 0.33 eV below r²SCAN's, and its conduction-band bottom 0.07 eV above r²SCAN's, whose gap is 1.47 eV with the supercell's settings. Unless it is said below, a deep level stays put while those edges move, so its depth changes by that edge's shift.", "The level (+2/0) takes more than one electron at once (negative U), and there the charge +1 lies 0.24 eV higher. The level (0/−2) takes more than one electron at once, but there the charge −1 lies 0.08 eV higher, so near that a negative U isn't shown.", "At a charge of +2, it has 1 Be at 2.24 Å and 4 P at 2.25 to 2.41 Å, and one Be atom has moved 2.5 Å away from it. At a charge of +3, with one unpaired electron and 50% of the atoms' spin on one Be, it has 4 P at 2.25 to 2.30 Å and 1 Be at 2.46 Å, and one Be atom has moved 2.5 Å away from it. At a charge of 0, it has 3 P at 2.21 to 2.43 Å, 2 Si at 2.54 to 2.65 Å and 2 Be at 2.56 Å, and one Si atom has moved 1.4 Å away from it. At a charge of −2, it has 2 P at 2.21 Å and 2 Si at 2.23 to 2.56 Å, and one Si atom has moved 1.3 Å away from it.", "At a charge of 0 the defect can capture a hole from the valence-band top, which frees 1.03 eV. The atoms then rearrange, by 17.0 amu^½ Å in mass-weighted distance, and give 0.66 eV to phonons, so the emission peaks at 0.37 eV. An atom moves by 1.5 Å or more, so that distance is too long if a like site lies nearer. By the forces that set off that motion, the phonons' mean energy is 17 meV, and so the Huang–Rhys factor is 39. That makes the band 0.25 eV wide at half its height in the cold, and 0.44 eV at 300 K. The two states' parabolas cross 0.05 eV up, which is the classical barrier to capture without light. Any error in HSE06's gap passes into these energies. This capture is at the level (+1/0), 1.03 eV above the valence-band top and 0.85 eV below the conduction-band bottom. That isn't among the levels above, since the state at a charge of +1 misses being stable by 0.24 eV where it comes nearest. In that state, with one unpaired electron and 51% of the atoms' spin on two Be and six Si, it has 1 Be at 2.23 Å and 4 P at 2.24 to 2.42 Å, and one Be atom has moved 2.5 Å away from it. One pair of parabolas doesn't describe so long a move, so the phonons' energy, the Huang–Rhys factor and the barrier can't be trusted. By these energies so much of what the capture frees goes to phonons that it would hardly give light, so its peak and width are only for information. In our tests in GaN, this method's emission peaks were 0.15 to 0.9 eV too low.", "That near the valence-band top, and at so high a charge, (+3/+2) may not lie in the gap at all, given the error of the correction for the cell's size. That near the conduction-band bottom, and at so high a charge, (0/−2) may not lie in the gap at all, given the error of the correction for the cell's size.", "With the Fermi level at the valence-band top, the formation energy is 4.84 eV at a charge of +4. By these runs that charge is never stable, and in a larger cell the defect may not keep it.", "The size correction reaches 2.5 eV, so the energy at a charge of +3 is less sure. The level (+3/+2) lies inside r²SCAN's own valence band, and would leave the gap if it moved with that edge to HSE06's. Each charge's spin was chosen at a k-point that splits degenerate levels, and in PBEsol unless another came close there, so a higher one may be the true one. Only its likeliest places were calculated, so a lower one may have been missed. At a charge of +2 and +3 it has pushed one Be so far that it may have taken that atom's site, and left that atom as the interstitial. The two may then cost less apart. Only the nearest neighbours are listed, so longer bonds may be left out."], "on_the_method": {"known_error": "This sort of defect wasn't checked systematically, but donors' levels deeper than 0.1 eV were 0.4 eV from measured ones on average, and anion vacancies' 0.6 eV; formation energies were 0.5 eV off for Schottky and Frenkel pairs, nearly all in halides, and a like calculation of neutral oxygen vacancies was 0.8 eV off."}}, "run_times": {"this_property": ["Our DFT code, r²SCAN single point (8 atoms, 75 k-points): 4 s on 4 vCPUs (Intel Xeon 6975P-C).", "Our DFT code, HSE06 single point with band energies (8 atoms, 147 k-points, bands at 2 k-points): 4.2 min on 16 vCPUs (Intel Xeon).", "Our DFT code, r²SCAN single point with band energies (8 atoms, 147 k-points, bands at 4 k-points): 6 s on 4 vCPUs (Intel Xeon).", "Our DFT code, r²SCAN DFPT Γ-point phonons, permittivity and Born charges with their ground state (8 atoms, 200 k-points, 600-point k-mesh for the density and further k-points of its own for the field's response): 17 s on 16 vCPUs (AMD EPYC).", "pydefect, finite-size charge corrections, 30 runs: 2 to 3 s each on 4 vCPUs (AMD EPYC), summing to 75 s.", "Its runs, timed or not, include those on the perfect crystal, and any on an element, but not those behind its hull of competing phases."]}}